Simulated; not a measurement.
{"formula": "SrAlSbO5", "space_group": "C2/c", "property": "Bader charges", "method": {"name": "r²SCAN, with Bader's analysis of the density", "program": "our DFT code", "known_error": "In our tests on over 100 crystals, our DFT code's and VASP's mean charges of an element differed by 0.01 e in the median, and by about 0.3 e at most, in perchlorates, where our DFT code's match a calculation with all the electrons."}, "notes": ["Sites are numbered by element in the order of the structure's list, and are given only where an element's atoms differ by 0.05 e or more.", "A Bader charge is not an oxidation state: in a salt it's usually smaller, and in an alloy it also counts how the atoms share the space.", "Our own script averages the atoms' charges, and gives any maximum of the density on a bond between two like atoms of a non-metal or metalloid to those atoms.", "The values leave out spin–orbit coupling.", "The remaining notes are on the crystal's structure and ground state.", "The gap in r²SCAN is typically 20 to 30% too narrow, by our tests."], "values": {"mean_charges_e": {"Sr": 1.65, "Al": 2.56, "Sb": 3.15, "O": -1.47}, "charges_of_unlike_sites_e": {"O1": -1.34, "O2": -1.51, "O3": -1.51}, "mean_basin_volumes_Å3": {"Sr": 16.5, "Al": 3.6, "Sb": 8.7, "O": 15.2}}, "structure": {"cell": {"a": 6.85, "b": 9.165, "c": 7.327, "beta": 114.54}, "sites": [["Sr", "4e", 0, 0.3355, 0.25], ["Al", "4e", 0, 0.689, 0.25], ["Sb", "4a", 0, 0, 0], ["O", "4e", 0, 0.0714, 0.25], ["O", "8f", 0.0965, 0.2003, 0.6068], ["O", "8f", 0.1968, 0.4342, 0.9094]], "relaxed_in": "r²SCAN", "starting_structure": "a calculated one from the Alexandria database"}, "ground_state": {"method": "r²SCAN", "program": "our DFT code", "energy_above_hull_meV_per_atom": 1, "magnetic_order": "none"}, "run_times": {"this_property": ["Our DFT code, r²SCAN single point with Bader charges (16 atoms, 175 k-points): 10 s on 16 vCPUs (AMD EPYC)."]}}